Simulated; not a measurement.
{"formula": "CaTe", "space_group": "Fm-3m", "property": "relaxed structure and ground state", "method": {"name": "BLYP", "program": "dft", "in_general": "The crystal is relaxed with density functional theory in a plane-wave PAW code, using BLYP, a GGA functional, with spin. DFT starts from a learned potential's guess (PET-MAD or PET-OMat) where that lies near the starting structure, and from the starting structure too where the guess goes far. A few collinear magnetic orders are tried wherever a moment survives, and the relaxation keeps the starting symmetry unless such an order lowers it. All this is at 0 K, for perfectly ordered crystals, without zero-point energy, spin–orbit coupling, a Hubbard U or long-range dispersion forces.", "caveats": ["Spin–orbit coupling, which is left out, may narrow this gap. In our tests on 257 tellurides, pooled over methods from PBE and r²SCAN to hybrids and G₀W₀, it took 0.2 eV off the gap in the median, and up to 0.6."]}, "structure": {"cell": {"a": 6.497}, "sites": [["Ca", "4a", 0, 0, 0], ["Te", "4b", 0.5, 0.5, 0.5]], "relaxed_in": "BLYP", "starting_structure": "a measured one from the Crystallography Open Database", "before_relaxation": {"space_group": "Fm-3m", "cell": {"a": 6.345}, "sites": [["Ca", "4a", 0, 0, 0], ["Te", "4b", 0.5, 0.5, 0.5]]}}, "values": {"volume_Å3_per_atom": 34.28, "density_g_per_cm3": 4.06, "formation_energy_eV_per_atom": -1.765, "band_gap_eV": 1.8, "least_direct_gap_eV": 2.77, "magnetic_order": "none"}, "measured": ["Measured at an unlisted temperature: a = 6.345 Å (Wyckoff, Crystal Structures, volume 1, 1963; COD 9008608). The relaxed volume is 7.4% larger."], "notes_on_the_results": {"notes": ["Relaxed CaTe: space group Fm-3m, 2 atoms in the primitive cell, 34.28 Å³ per atom, 4.06 g/cm³", "Neighbours: Ca has 6 Te at 3.25 Å [CaTe₆ octahedron]. Te has 6 Ca at 3.25 Å.", "Formation energy: −1.765 eV per atom, from fcc Ca (space group Fm-3m) and trigonal Te (space group P3_121).", "Magnetism: no moments survive from a start with parallel spins.", "Band gap (BLYP): 1.80 eV, indirect, from Γ to X. The least direct gap is 2.77 eV, at X. Spin–orbit coupling, which is left out, may narrow this gap. In our tests on 257 tellurides, pooled over methods from PBE and r²SCAN to hybrids and G₀W₀, it took 0.2 eV off the gap in the median, and up to 0.6."]}, "run_times": {"this_calculation": ["BLYP single point, 2 runs (2 atoms): 1 s (5×5×5 k-mesh, spin-polarised) and 1 s (8×8×8 k-mesh) on 4 vCPUs (AMD EPYC).", "BLYP relaxation (2 atoms, 5×5×5 k-mesh, 4 steps): 2 s on 4 vCPUs (AMD EPYC).", "BLYP single point with band energies, 4 runs (2 atoms, 5×5×5 k-mesh): from 1 s (bands at 47 k-points) to 1 s (bands at 4 k-points) on 4 vCPUs (AMD EPYC), summing to 4 s.", "Together these used 32 vCPU-seconds."]}}